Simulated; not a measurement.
{"formula": "BeCdSi2P4", "space_group": "I-4", "property": "surface energy and band edges", "of": {"face": "(1 0 1)", "terminations": ["Cd, with P at 0.63 Å and Si at 1.19 Å beneath it as cut", "P, with Be at 0.53 Å beneath it as cut"]}, "method": {"name": "r²SCAN on a slab", "program": "dft"}, "notes": ["The cut breaks 6.3 Cd–P (2.50 Å), 3.2 Be–P (2.23 Å) and 3.2 Si–P (2.28 Å) bonds per nm², for the two new faces together.", "The slab's two sides differ, so its energy and stress are their means, and any pair of numbers is in the order of the terminations.", "The slab is bare and stoichiometric. A learned potential (PET-OMat) chose its cut.", "The remaining notes are on the crystal's structure and ground state.", "The gap in r²SCAN is typically 20 to 30% too narrow, by our tests."], "caution": "Some of these results are doubtful; see the notes after them.", "values": {"mean_surface_energy_J_per_m2": null, "ionisation_energy_eV": null, "electron_affinity_eV": null}, "structure": {"cell": {"a": 5.376, "c": 10.466}, "sites": [["Be", "2a", 0, 0, 0], ["Cd", "2c", 0, 0.5, 0.25], ["Si", "2b", 0, 0, 0.5], ["Si", "2d", 0, 0.5, 0.75], ["P", "8g", 0.2257, 0.2668, 0.8856]], "relaxed_in": "r²SCAN", "starting_structure": "a calculated one from the Open Quantum Materials Database", "slab": {"atoms": 80, "thickness_A": 23.9, "surface_cell": {"a": 6.47, "b": 9.98, "gamma": 101.6}}}, "ground_state": {"method": "r²SCAN", "program": "dft", "energy_above_hull_meV_per_atom": 48, "magnetic_order": "none"}, "notes_on_the_results": {"notes": ["As cut, the slab has an electric field inside, from a polar cut or from charge that passes between its sides, and it wasn't relaxed. Another termination of this face needn't have one. Such a field tilts a slab's levels, and makes its energy depend on its thickness. So its figures are unreliable, and none is given as a value."], "on_the_method": {"known_error": "None applies, since it gives no value."}}, "run_times": {"this_property": ["The learned potential PET-OMat, first guess at the structure, which DFT may not use (8 atoms): 11 s on 4 vCPUs (AMD EPYC).", "The learned potential PET-OMat, screening and relaxations of candidate slabs, 4 runs (at most 128 atoms): from 57 s (1 face) to 5.5 min (13 faces) on 16 vCPUs (AMD EPYC), summing to 8.5 min.", "r²SCAN relaxation in a fixed cell, 2 runs (cell with vacuum): 39 s (24 atoms, 9 k-points, 5 steps) and 55 s (32 atoms, 6 k-points, 6 steps) on 4 vCPUs (Intel Xeon).", "r²SCAN single point, 4 runs: from 10 s (8 atoms, 72 k-points) to 46 s (24 atoms, 16 k-points, cell with vacuum) on 4 vCPUs (Intel Xeon), summing to 1.8 min.", "r²SCAN relaxation in a fixed cell, 6 runs (cell with vacuum): from 13 s (48 atoms, 6 k-points, 6 steps) to 2.4 min (64 atoms, 15 k-points, 7 steps) on 16 vCPUs, summing to 5.7 min.", "r²SCAN single point, 24 runs: from 7 s (48 atoms, 6 k-points, cell with vacuum) to 5.2 min (80 atoms, 54 k-points, cell with vacuum) on 16 vCPUs, summing to 19 min.", "r²SCAN single point, 4 runs: from 15 s (8 atoms, 96 k-points) to 41 s (32 atoms, 6 k-points, cell with vacuum) on 4 vCPUs (Intel Xeon), summing to 87 s.", "r²SCAN single point with band energies, 4 runs (cell with vacuum): from 24 s (40 atoms, 16 k-points, bands at 20 k-points) to 2.9 min (64 atoms, 18 k-points, bands at 22 k-points) on 16 vCPUs, summing to 5.9 min.", "r²SCAN single point with band energies, 2 runs (8 atoms, bands at 1 k-point): 6 s (4×4×4 k-mesh) and 7 s (75 k-points) on 4 vCPUs (Intel Xeon).", "HSE06 single point with band energies (8 atoms, 75 k-points, bands at 3 k-points): 10 s on 16 vCPUs (Intel Xeon).", "HSE06 single point, 4 runs (cell with vacuum): from 29 s (24 atoms, 4 k-points) to 2.2 min (48 atoms, 6 k-points) on 16 vCPUs, summing to 4.8 min.", "Together these used 12 vCPU-hours.", "These runs were for 7 cuts of its faces together."]}}